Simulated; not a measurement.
{"property": "binding of a point defect to a dislocation", "host": "SiC", "host_structure": "zinc-blende", "dislocation": "perfect screw dislocation", "burgers_vector": "1/2⟨110⟩, 3.08 Å long", "line": "⟨110⟩", "form": "glide set, reconstructed with a double period, which in r²SCAN lies 0.05 eV/Å above the lowest form found", "defect": "interstitial Li", "series": ["Interstitials at the perfect screw dislocation (glide set) in 3C-SiC, by defect", "Interstitial Li at the dislocations of 3C-SiC, by dislocation"], "definition": "The defect's energy in the perfect crystal less that at its best place found at the core, each over the same cell without it, so that a positive value means attraction. The defect is defined by the atoms added and removed, and may take any shape. The main value has the Fermi level at the middle of each method's own gap, and on each side the charge that HSE06 makes stable there, among those found. The cores' own bands keep their filling.", "cell": "A periodic cell of 576 atoms, 12.3 Å long along the line, has two straight dislocations of opposite sign. Each lies 15 Å from the nearest other, and the cell was strained to cancel its mean stress, except along the line. They were begun undissociated, and the cell is too small for widely split partials. One dislocation takes the defect.", "method": "Plane-wave PAW DFT in our DFT code, at 0 K, with no vibrations or spin–orbit coupling. Every run has a cutoff of 330 eV (the middle of its fade, and below the program's default for many elements) and Gaussian smearing of 0.01 eV. r²SCAN relaxed the structures, at its own lattice. The values in HSE06 and a dielectric-dependent r²SCAN hybrid (15.3% exact exchange, which is 1/ε∞ in r²SCAN) are single points on those. Each supercell's energy follows our DFT code's search for lower electronic states, magnetic ones included. The reference is a perfect supercell of 576 atoms with the same length along the line. Forces are under 0.02 eV/Å, at the k-point (¼, ¼, ¼). Charged cells have Kumagai and Oba's correction, with r²SCAN's static permittivity (a mean of 9.8), and the two cells are aligned by the potential at the atoms farthest from the cores. A charge counts only where our own test finds its carriers bound to the defect, and not spread through the cell or along a core. A carrier that only a hybrid's own relaxation would trap is missed.", "search": "At the core the learned potential PET-MAD made 96 relaxations, from unlike hollows and other places and from random leaps. At each charge of the main search another learned potential relaxed 76 starts. In 240 more in all, the interstitial had changed places with a near atom. DFT relaxed 18 structures: the lowest of those, and at other charges its own lowest and some with a bond opened. The perfect crystal was searched likewise, with 2 in DFT.", "known_errors": "This kind of calculation missed its small check against measurements. In Si, r²SCAN binds neutral O 44% and neutral B 90% more strongly than measured, and neutral Au 53% more weakly, though measurements average over sites. A weaker check of sites, mostly against images of nitride alloys, passed with 9 of 10: in eight cases in GaN, AlN and diamond (four from one experiment) r²SCAN puts the solute on the observed side of the core, as its size alone would, and in GaN it picks the dislocation that gathers more Al, but not the one that gathers more Mg. Binding energies in other hosts, and the charge levels, are unchecked. In 15 repeats, a cell with 1.8 times the atoms changed r²SCAN's binding by 0.025 eV (3%) on average, and by up to 0.08 eV (20%) for a charged dopant in GaAs. In 5, a longer line changed it by 0.016 eV (1%) on average. In 29 random cases, two searches from different seeds, one twice as wide and neither with exchanges of atoms, gave main values within 0.05 eV in 25. For a vacancy and an interstitial in SiC they differed by 0.6 and 0.7 eV (19 and 66%). In 6 cases the energy at some charge differed by over 0.1 eV, so the other charges and the levels are less sure. On 67 bindings in 14 semiconductors, r²SCAN in VASP differed by 0.024 eV (2%) on average, and at most by 0.18 eV (43%), for Cu in InP. That leaves out five in which VASP ended in another spin state, and those in which it gave no value. In 58 tests of r²SCAN, PBEsol and RPBE on small cells, these settings gave forces within 0.5% of those at 600 eV with the default cores.", "charge": {"at_the_core": 1, "in_the_perfect_crystal": 1}, "binding_energy_eV": {"r²SCAN": 0.74, "HSE06": 0.71, "dielectric-dependent r²SCAN hybrid": 0.73}, "agreement": "All find attraction. They span 0.03 eV, or 4% of their mean size.", "by_charge": {"+3": {"r²SCAN at the core": "4 C + 2 Si at 1.90–2.21 Å, 0.0 μB, but not stable while the clean core is neutral, so the core itself may hold these carriers", "r²SCAN in the perfect crystal": "not calculated"}, "+2": {"r²SCAN at the core": "4 C + 2 Si at 1.86–2.20 Å, 1.0 μB, but not stable while the clean core is neutral, so the core itself may hold these carriers", "r²SCAN in the perfect crystal": "not calculated"}, "+1": {"r²SCAN at the core": "5 C + 2 Si at 1.93–2.23 Å, 0.0 μB", "r²SCAN in the perfect crystal": "4 C + 6 Si at 1.89–2.27 Å, 0.0 μB", "binding_eV": {"r²SCAN": 0.74, "HSE06": 0.71}}, "0": {"r²SCAN at the core": "5 C + 4 Si at 2.02–2.45 Å, 1.0 μB", "r²SCAN in the perfect crystal": "leaves electrons in a band"}, "−1": {"r²SCAN at the core": "3 C + 3 Si at 1.98–2.45 Å, 0.0 μB", "r²SCAN in the perfect crystal": "not calculated"}, "−3": {"r²SCAN at the core": "leaves electrons in a band", "r²SCAN in the perfect crystal": "not calculated"}}, "charge_levels": {"about": "Transitions between the charges that count, in eV above the perfect crystal's valence edge, so with no shallow, hydrogen-like ones. HSE06 has only the charges that r²SCAN makes stable in or near its gap, at the core or in the crystal. The core's are given only within the window in which the clean core stays neutral, as judged by the clean array's bands and by opening a bond to trap two carriers.", "r²SCAN": {"crystal's_gap": 1.72, "in_the_perfect_crystal": "none found", "window": [0.28, 1.72], "at_the_core": {"+1/0": 1.18, "0/−1": 1.69}, "binding_eV_with_the_Fermi_level_at_the_window's_ends": [0.74, 1.31]}, "HSE06": {"crystal's_gap": 2.23, "in_the_perfect_crystal": "none found", "window": [0.49, 2.23], "at_the_core": {"+1/0": 1.86, "0/−1": 2.02}, "binding_eV_with_the_Fermi_level_at_the_window's_ends": [0.71, 1.3]}}, "by_place": {"about": "r²SCAN's binding at each unlike place that it relaxed, with the charge +1 there and in the perfect crystal.", "columns": ["x from the core's middle (Å)", "y", "the clean site's volume (% over the crystal's)", "nearest atoms", "binding (eV)"], "rows": [[0.2, 1.4, 2.7, "5 C + 2 Si at 1.93–2.23 Å", 0.74], [0.9, -0.6, 2.3, "4 C + 6 Si at 2.08–2.54 Å", 0.47]]}, "structures_in_r²SCAN": {"about": "Of the main states. Atoms are given in Å from the guest, with z along the line, and at the core y normal to {111}. The crystal's nearest neighbours are 1.89 Å apart. An interstitial's clean site is the six nearest atoms of the clean cell. A Löwdin charge depends on its basis, and suits only a comparison of the two places.", "clean_core": {"period_ang": 6.16, "in_6.16_ang_of_line": {"rings_of_3_4_5_or_7_atoms": {"5": 4, "7": 8}, "atoms_without_their_four_usual_neighbours": {"C bonded to 1 C and 3 Si": 2, "Si bonded to 3 C and 1 Si": 2}}, "shortest_and_longest_bonds_ang": {"Si–C": [1.82, 2.04], "C–C": [1.68, 1.68], "Si–Si": [2.52, 2.52]}, "least_and_greatest_bond_angle_deg": [89, 128]}, "at_the_core": {"ang_from_the_core's_middle": 1.4, "clean_site's_Voronoi_volume_percent_over_the_crystal's": 2.7, "electron's_potential_energy_at_the_clean_site_over_the_far_atoms'_eV": -0.27, "nearest_atoms": "5 C + 2 Si at 1.93–2.23 Å", "host_atoms_that_moved_over_0.3_bonds": 0, "Lowdin_charge_e": 0.79, "moment_added_to_the_cell_muB": 0.0, "charge_correction_eV": 0.1, "atoms": ["Li 0.00 0.00 0.00", "C 0.30 -1.78 -0.70", "C -0.92 0.97 1.51", "C 0.28 -1.75 1.07", "C -0.93 0.97 -1.59", "C 1.82 0.85 -0.56", "Si 0.90 1.63 1.20", "Si -1.03 -0.93 -1.74", "Si -1.86 1.61 0.00", "Si 2.01 -1.06 -0.99", "Si -1.01 -0.88 2.09", "Si 0.89 1.52 -2.00", "Si 1.94 -1.04 1.95", "C 1.82 0.84 2.52", "C -2.68 -1.56 -1.09"]}, "in_the_perfect_crystal": {"nearest_atoms": "4 C + 6 Si at 1.89–2.27 Å", "host_atoms_that_moved_over_0.3_bonds": 0, "Lowdin_charge_e": 0.78, "moment_added_to_the_cell_muB": 0.0, "charge_correction_eV": 0.1, "atoms": ["Li 0.00 0.00 0.00", "C -0.89 0.63 1.54", "C -0.89 0.63 -1.54", "C 0.00 -1.89 0.00", "C 1.78 0.63 0.00", "Si 0.92 1.31 1.60", "Si -0.93 -1.31 -1.60", "Si -0.93 -1.31 1.60", "Si 0.92 1.31 -1.60", "Si 1.85 -1.31 0.00", "Si -1.85 1.31 0.00"]}}, "run_times": ["r²SCAN relaxation of the host alone in the dipole's cell, with a search for lower electronic states, in our DFT code (576 atoms): 334 s on 16 vCPUs (AMD EPYC).", "a search of a defect's sites and shapes, with the learned potential PET-MAD, 2 runs (576 atoms): 338 to 598 s each on 16 vCPUs (AMD EPYC).", "r²SCAN relaxation of the defect in the dipole's cell, with a search for lower electronic states, in our DFT code, 18 runs (577 atoms): 19 to 44 s each on one H100.", "relaxations with a learned potential, and not DFT, 15 runs (577 atoms): 7 to 29 s each on one shared H100.", "r²SCAN relaxation of the host after the guest has left, in the dipole's cell, with a search for lower electronic states, in our DFT code, 4 runs (576 atoms): 22 to 29 s each on one H100.", "HSE06 single point of the defect in the dipole's cell, with a search for lower electronic states, in our DFT code, 4 runs (577 atoms): 30 to 32 s each on one H100.", "HSE06 single point of the host alone in the dipole's cell, with a search for lower electronic states, in our DFT code (576 atoms): 31 s on one H100.", "r²SCAN relaxation of carriers that the clean core traps, in the dipole's cell, with a search for lower electronic states, in our DFT code, 4 runs (576 atoms): 308 to 1,838 s each on 16 vCPUs (AMD EPYC).", "HSE06 single point of carriers that the clean core traps, in the dipole's cell, with a search for lower electronic states, in our DFT code (576 atoms): 28 s on one H200.", "HSE06 single point of carriers that the clean core traps, in the dipole's cell, with a search for lower electronic states, in our DFT code (576 atoms): 31 s on one H100.", "dielectric-dependent r²SCAN hybrid single point of the defect in the dipole's cell, with a search for lower electronic states, in our DFT code (577 atoms): 44 s on one H100.", "dielectric-dependent r²SCAN hybrid single point of the host alone in the dipole's cell, with a search for lower electronic states, in our DFT code (576 atoms): 40 s on one H200.", "r²SCAN relaxation of the host alone in the perfect supercell, with a search for lower electronic states, in our DFT code (576 atoms): 245 s on 16 vCPUs (AMD EPYC).", "r²SCAN relaxation of the defect in the perfect supercell, with a search for lower electronic states, in our DFT code, 2 runs (577 atoms): 19 to 36 s each on one H100.", "HSE06 single point of the defect in the perfect supercell, with a search for lower electronic states, in our DFT code (577 atoms): 34 s on one H100.", "HSE06 single point of the host alone in the perfect supercell, with a search for lower electronic states, in our DFT code (576 atoms): 29 s on one H200.", "dielectric-dependent r²SCAN hybrid single point of the defect in the perfect supercell, with a search for lower electronic states, in our DFT code (577 atoms): 42 s on one H100.", "dielectric-dependent r²SCAN hybrid single point of the host alone in the perfect supercell, with a search for lower electronic states, in our DFT code (576 atoms): 36 s on one H200."]}